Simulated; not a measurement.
{"guest": "Ir", "face": "Pt(111)", "about": "Ir in place of Pt, from the face inwards. That bears on whether it gathers at the face of a growing film of Pt, or is buried in it.", "method": "Plane-wave PAW DFT in VASP 6.6.1, with its usual datasets at 450 eV. rev-vdW-DF2 made the structures, from the proposals of the learned potential PET-MAD. RPBE, BEEF-vdW and r²SCAN+rVV10 are single points on those, with all lengths scaled to each one's own lattice. The face is an ideal one, in a small cell with no other defect, and energies are electronic unless they say otherwise. The slab is Pt42, 11.4 Å thick with its lowest 14 atoms held, in a cell of 0.47 nm² by 24.9 Å. Its k-mesh is 3×3 for structures and 5×5 for energies, which are extrapolated from a Gaussian smearing of 0.2 eV, and have a dipole correction. The slab's runs have no spin, and each state was tested for a magnet from one start in rev-vdW-DF2. Against rev-vdW-DF2's, lengths are +1.0% in RPBE, +1.1% in BEEF-vdW, -0.4% in r²SCAN+rVV10. The guest is counted from solid Ir, and the atom that it replaces from solid Pt.", "search": "One Pt atom was replaced in each of 3 of its planes. At each site, PET-MAD relaxed 32 starts up to 1.5 Å off the site, and DFT the lowest one or two that stayed within 2.4 Å of it and left the other atoms on theirs. Any structure in which whole planes of the film had slid was set aside, even if lower, since these values are for the unfaulted film. The guest may be lower between the atoms, on top of the face, or where a neighbour has filled the site, none of which is sought here, and nor is any barrier.", "known_errors": ["Our check against measurements, mostly quoted ones, had only lone atoms in pure metals, with no halogen and only two on a lattice site. It added the interstitials' zero-point energies. For the deepest H's energy against the enthalpy of solution in the bulk, in 14 cases (H), rev-vdW-DF2 was off by a mean 0.11 eV (24% of their mean size), and by 21% in the changes between them, which met our mark. The first figure is 42% in RPBE, 52% in BEEF-vdW and 23% in r²SCAN+rVV10. For the face's state against the deepest, beside the enthalpy of segregation, in 15 cases (C, S, Si and H), rev-vdW-DF2 was off by a mean 0.29 eV (23% of their mean size), and by 56% in the changes between them, which missed our mark. The first figure is 25% in RPBE, 25% in BEEF-vdW and 30% in r²SCAN+rVV10. Those on a lattice site were off by 0.70 eV (50%) and 0.75 eV (79%), against measurements that we had marked beforehand as weak.", "In random samples, the differences between a case's states and tops moved by a mean 0.01 eV (1% of their mean size) and at most 0.10 eV, in 174 cases, with two more k-points each way in rev-vdW-DF2. Lone atoms' formation energies then moved by a mean 0.01 eV (1% of their mean size) and at most 0.14 eV, in 171 cases. The Bader charges' grid wasn't tested.", "Our DFT code, a second code with its own datasets, differed on the energies between states and tops by a mean 0.02 eV (1% of their mean size) and at most 0.14 eV, in 122 cases, and in r²SCAN+rVV10 by a mean 0.02 eV (1% of their mean size) and at most 0.15 eV, in 122 cases. It didn't repeat the formation energies.", "On lattice sites, a larger slab moved those differences in rev-vdW-DF2 by a mean 0.11 eV (13% of their mean size) and at most 0.53 eV, in 18 cases, and the formation energies by a mean 0.09 eV (5% of their mean size) and at most 0.59 eV, in 20 cases.", "Between the atoms, a larger slab moved those differences in rev-vdW-DF2 by a mean 0.08 eV (4% of their mean size) and at most 0.37 eV, in 9 cases, and the formation energies by a mean 0.05 eV (4% of their mean size) and at most 0.20 eV, in 9 cases.", "With three times the starts, on the same potential, 1 of 119 states and 1 of 15 tops were new or over 0.05 eV lower."], "sites": [{"site_under_the_outermost_atoms_Å": 0.0, "the_guest_lies": "in the site", "formation_energy_eV": {"rev-vdW-DF2": 0.63, "RPBE": 0.64, "BEEF-vdW": 0.66, "r²SCAN+rVV10": 0.67, "range": "0.04 eV, 6% of their mean size", "signs": "agree"}, "energy_over_that_at_4.6_Å_eV": {"rev-vdW-DF2": 0.42, "RPBE": 0.43, "BEEF-vdW": 0.42, "r²SCAN+rVV10": 0.44, "range": "0.02 eV, 5% of their mean size", "signs": "agree"}, "in_rev-vdW-DF2": {"move_off_the_site_Å": 0.13, "height_over_the_clean_face's_outermost_atoms_Å": -0.13, "nearest_neighbours_Å": {"Pt": [2.71, 2.71, 2.72, 2.77, 2.77, 2.77, 2.78, 2.78, 2.78]}, "bader_charge_e": 0.11, "largest_move_of_a_film_atom_Å": 0.03, "it_and_its_neighbours_Å": "Ir 0.00 0.00 -0.13; Pt 0.53 -1.52 -2.31; Pt 1.05 1.22 -2.31; Pt -1.59 0.30 -2.31; Pt -0.53 -2.72 0.00; Pt 2.62 0.90 0.00; Pt -2.09 1.82 0.00; Pt 2.09 -1.82 0.00; Pt 0.53 2.72 0.00; Pt -2.63 -0.90 0.00"}}, {"site_under_the_outermost_atoms_Å": 2.3, "the_guest_lies": "in the site", "formation_energy_eV": {"rev-vdW-DF2": 0.24, "RPBE": 0.26, "BEEF-vdW": 0.28, "r²SCAN+rVV10": 0.26, "range": "0.04 eV, 15% of their mean size", "signs": "agree"}, "energy_over_that_at_4.6_Å_eV": {"rev-vdW-DF2": 0.04, "RPBE": 0.04, "BEEF-vdW": 0.04, "r²SCAN+rVV10": 0.04, "range": "0.00 eV, of values near zero", "signs": "agree"}, "in_rev-vdW-DF2": {"move_off_the_site_Å": 0.01, "height_over_the_clean_face's_outermost_atoms_Å": -2.3, "nearest_neighbours_Å": {"Pt": [2.77, 2.77, 2.77, 2.78, 2.78, 2.78, 2.78, 2.78, 2.78, 2.78, 2.78, 2.79]}, "bader_charge_e": 0.2, "largest_move_of_a_film_atom_Å": 0.03, "it_and_its_neighbours_Å": "Ir 0.00 0.00 -2.30; Pt 0.52 -1.51 -4.56; Pt 1.05 1.21 -4.56; Pt -1.57 0.30 -4.56; Pt 2.11 -1.82 -2.31; Pt -0.52 1.51 -0.02; Pt -1.05 -1.21 -0.02; Pt 2.63 0.92 -2.31; Pt 0.52 2.73 -2.31; Pt -2.63 -0.91 -2.31; Pt -2.11 1.82 -2.31; Pt -0.52 -2.74 -2.31; Pt 1.57 -0.30 -0.02"}}, {"site_under_the_outermost_atoms_Å": 4.6, "the_guest_lies": "in the site", "formation_energy_eV": {"rev-vdW-DF2": 0.2, "RPBE": 0.21, "BEEF-vdW": 0.24, "r²SCAN+rVV10": 0.22, "range": "0.04 eV, 18% of their mean size", "signs": "agree"}, "in_rev-vdW-DF2": {"move_off_the_site_Å": 0.0, "height_over_the_clean_face's_outermost_atoms_Å": -4.57, "nearest_neighbours_Å": {"Pt": [2.76, 2.76, 2.76, 2.77, 2.77, 2.77, 2.78, 2.78, 2.78, 2.78, 2.78, 2.78]}, "bader_charge_e": 0.17, "largest_move_of_a_film_atom_Å": 0.02, "it_and_its_neighbours_Å": "Ir 0.00 0.00 -4.57; Pt -0.52 1.52 -2.32; Pt -1.05 -1.21 -2.32; Pt 1.58 -0.30 -2.32; Pt -1.57 0.30 -6.84; Pt 0.52 -1.51 -6.84; Pt 1.05 1.21 -6.84; Pt 0.52 2.73 -4.58; Pt -2.11 1.81 -4.58; Pt -0.52 -2.73 -4.58; Pt -2.63 -0.92 -4.58; Pt 2.11 -1.82 -4.58; Pt 2.63 0.92 -4.58"}}], "run_times": ["rev-vdW-DF2 single points on a crystal at several volumes in VASP, 2 runs (1 atoms): 353 to 359 s each on 16 vCPUs (AMD EPYC, Intel Xeon).", "RPBE single points on a crystal at several volumes in VASP, 2 runs (1 atoms): 21 to 35 s each on 16 vCPUs (AMD EPYC).", "BEEF-vdW single points on a crystal at several volumes in VASP, 2 runs (1 atoms): 226 to 467 s each on 16 vCPUs (AMD EPYC, Intel Xeon).", "r²SCAN+rVV10 single points on a crystal at several volumes in VASP, 2 runs (1 atoms): 80 to 132 s each on 16 vCPUs (AMD EPYC).", "a search with the learned potential PET-MAD, 4 runs (42 atoms): 36 to 94 s each on 16 vCPUs (AMD EPYC).", "rev-vdW-DF2 relaxation of a slab in VASP, with the learned potential PET-MAD choosing the steps, 5 runs (42 atoms): 363 to 594 s each on 16 vCPUs (AMD EPYC, Intel Xeon).", "rev-vdW-DF2 single point on a slab in VASP, with Bader's charges by critic2, 4 runs (42 atoms): 383 to 702 s each on 16 vCPUs (AMD EPYC, Intel Xeon).", "RPBE, BEEF-vdW and r²SCAN+rVV10 single points on a slab in VASP, 4 runs (42 atoms): 2,120 to 2,593 s each on 16 vCPUs (AMD EPYC, Intel Xeon).", "rev-vdW-DF2 test for spin in VASP, 4 runs (42 atoms): 726 to 1,464 s each on 16 vCPUs (AMD EPYC, Intel Xeon)."]}